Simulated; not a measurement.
{"material": "amorphous Dy₀.₇Mg₀.₃O₁.₃₅ on GaN", "family": "amorphous insulators on GaN and silicon carbide", "design": {"channel": "GaN", "host": "Dy", "guest": "Mg", "share": 0.3, "nitrogen": 0}, "what": "one cell of amorphous Dy₀.₇Mg₀.₃O₁.₃₅", "formula": "Dy30Mg13O58", "method": "Quenched from the melt with the learned potential PET-MAD, which also gave the vibrations, and relaxed with its cell in r²SCAN (our DFT code). The gap with vibrations is from one snapshot, so its difference from the gap at rest is noisy. A gap is at Γ. It passes over one filled level for every 20 anions, and up to as many empty ones that are spread over fewer than ten atoms. The optical permittivity is from r²SCAN in VASP.", "check_against_measurements": {"summary": "Barriers for holes were compared with 18 photoemission values from three groups, mostly of simple oxides on GaN. A change of insulator within one group's values was 0.63 eV off, against 1.03 eV for predicting no change, but among the metal oxides alone it was hardly better than predicting no change. Barriers for electrons failed the same check (1.6 eV off, no better than no change), and oxynitrides, the interface's own dipole and the other properties are unchecked.", "properties": {"barrier for holes": {"bar": "missed, with an error in a change of 0.63 eV, where 0.5 was allowed and predicting no change gives 1.03", "least_change_taken_as_resolved": "0.65 eV"}}, "failed": {"barrier for electrons": "an error in a change of 1.63 eV, against a bar of 0.50 and 1.60 for predicting no change"}}, "known_limit": "Against 12 measured cases on GaN and SiC, ten of this method's conduction edges were within about 0.8 eV, as often high as low. MgO's was about 3 eV too low, and that of an oxide of Al and Ti 1.5 eV too high. So a change in the barrier for electrons between insulators was no better than predicting none. Where our DFT code holds a lanthanide's 4f shell in the core, it uses pslibrary's PAW files with an added f projector. That projector was set by agreement with VASP, so a repeat in VASP isn't wholly independent.", "caveats": ["The learned potential treated Dy as Y. DFT has Dy with its 4f shell in the core, so the edges leave out any 4f levels.", "By our own rule, a cell is partly crystallised if its cations' strongest Bragg peak is over half a perfect crystal's. Glassy ones have 0.15 to 0.4 of it, and some lie between.", "The hybrid's gaps of these glasses can miss those of real films by about 2 eV either way. Silica's is 9.9 eV against a measured 8.9 (Afanas'ev and Stesmans, 2000), and MgO's barriers on GaN are 2.3 eV for holes and 0.1 for electrons, against a measured 1.2 and 2.8 (Supardan and colleagues, 2019)."], "quench_ps": 14.1, "partly_crystallised": true, "density_g_cm3": 7.126, "optical_permittivity_zz": 3.648, "gap_ev": {"r2scan": 3.947, "hse06": 4.929, "dielectric_dependent_pbe0": 5.879, "dielectric_dependent_pbe0_with_vibrations": 5.59}, "cations": {"Dy": {"anions_around": 6.067, "median_bond_angstrom": 2.279}, "Mg": {"anions_around": 4.769, "median_bond_angstrom": 2.038}}, "largest_force_left_ev_angstrom": 0.044, "structure_from_learned_potential": {"lattice_angstrom": [[11.274, 0.0, 0.0], [0.0, 11.274, 0.0], [0.0, 0.0, 11.274]], "sites_fractional": [["O", 0.3781, 0.6569, 0.1549], ["O", 0.7275, 0.6605, 0.9083], ["Mg", 0.2344, 0.3096, 0.5124], ["O", 0.3638, 0.4588, 0.8713], ["Dy", 0.9967, 0.5085, 0.3949], ["Dy", 0.2516, 0.5411, 0.2488], ["O", 0.8616, 0.4345, 0.9064], ["Dy", 0.3453, 0.2556, 0.2555], ["O", 0.2315, 0.1756, 0.8489], ["O", 0.9554, 0.2001, 0.6893], ["Dy", 0.3472, 0.0239, 0.4778], ["O", 0.6429, 0.2444, 0.6867], ["Mg", 0.3292, 0.6121, 0.8141], ["Mg", 0.9431, 0.2992, 0.5376], ["O", 0.5101, 0.8733, 0.1572], ["Dy", 0.3588, 0.0906, 0.9973], ["Dy", 0.2393, 0.3485, 0.9647], ["Dy", 0.5809, 0.0287, 0.2751], ["O", 0.2059, 0.1329, 0.3403], ["Dy", 0.8284, 0.2149, 0.2753], ["O", 0.8561, 0.382, 0.3715], ["Mg", 0.3409, 0.1769, 0.7102], ["Mg", 0.1069, 0.6431, 0.998], ["Dy", 0.3172, 0.8032, 0.048], ["O", 0.2156, 0.8903, 0.4238], ["O", 0.3947, 0.3218, 0.6192], ["O", 0.0864, 0.3953, 0.5162], ["O", 0.4707, 0.6874, 0.9071], ["O", 0.2261, 0.7303, 0.8898], ["O", 0.7205, 0.0963, 0.1486], ["Mg", 0.6078, 0.6652, 0.7765], ["O", 0.9559, 0.1866, 0.1138], ["O", 0.3262, 0.4027, 0.3875], ["Dy", 0.8319, 0.8841, 0.7355], ["O", 0.9309, 0.1498, 0.4325], ["O", 0.7808, 0.7049, 0.6499], ["O", 0.7138, 0.9351, 0.8854], ["O", 0.4875, 0.9007, 0.4136], ["O", 0.0117, 0.9355, 0.2773], ["O", 0.2317, 0.9659, 0.087], ["Mg", 0.8572, 0.7101, 0.016], ["Dy", 0.609, 0.8164, 0.9993], ["Dy", 0.7188, 0.5079, 0.2891], ["Dy", 0.1945, 0.7368, 0.5438], ["O", 0.4311, 0.0333, 0.6628], ["O", 0.6074, 0.4303, 0.4396], ["O", 0.8009, 0.8473, 0.0992], ["Dy", 0.6002, 0.0617, 0.7761], ["O", 0.1929, 0.8978, 0.6888], ["Dy", 0.4838, 0.7345, 0.2953], ["Dy", 0.3808, 0.8547, 0.7531], ["O", 0.8245, 0.6347, 0.4079], ["O", 0.8418, 0.441, 0.6369], ["O", 0.746, 0.3615, 0.1485], ["O", 0.3482, 0.415, 0.1259], ["O", 0.0803, 0.4518, 0.2347], ["O", 0.1027, 0.4725, 0.9781], ["O", 0.9336, 0.9132, 0.5549], ["Dy", 0.8625, 0.8023, 0.2786], ["Dy", 0.4722, 0.5349, 0.0383], ["O", 0.6931, 0.145, 0.398], ["O", 0.3231, 0.6529, 0.3985], ["O", 0.5779, 0.6589, 0.4487], ["Dy", 0.8979, 0.5815, 0.7692], ["O", 0.6021, 0.4162, 0.9496], ["O", 0.7368, 0.9022, 0.3752], ["Mg", 0.7352, 0.5087, 0.0124], ["O", 0.7149, 0.9934, 0.6293], ["Dy", 0.0694, 0.0238, 0.4595], ["Mg", 0.9219, 0.7335, 0.5323], ["O", 0.4541, 0.1531, 0.3872], ["Mg", 0.8036, 0.0334, 0.4855], ["O", 0.2337, 0.2101, 0.0977], ["O", 0.0346, 0.6898, 0.6629], ["Mg", 0.0885, 0.8009, 0.8001], ["Dy", 0.5148, 0.3735, 0.7771], ["O", 0.575, 0.5287, 0.6747], ["O", 0.8638, 0.5793, 0.1315], ["Dy", 0.095, 0.0822, 0.748], ["O", 0.4399, 0.9304, 0.9212], ["Dy", 0.1126, 0.0847, 0.1772], ["O", 0.9788, 0.7062, 0.9012], ["O", 0.6133, 0.6095, 0.1568], ["O", 0.7448, 0.1657, 0.9054], ["O", 0.0499, 0.7048, 0.4028], ["O", 0.4789, 0.157, 0.1405], ["Dy", 0.8407, 0.0298, 0.0092], ["Dy", 0.9584, 0.4059, 0.0901], ["Dy", 0.4366, 0.5321, 0.5155], ["Dy", 0.5754, 0.2551, 0.5023], ["O", 0.207, 0.1386, 0.5865], ["Dy", 0.8157, 0.2946, 0.775], ["Mg", 0.1363, 0.8091, 0.2878], ["O", 0.9775, 0.9585, 0.8466], ["O", 0.48, 0.1958, 0.875], ["O", 0.3413, 0.6674, 0.6534], ["Mg", 0.7119, 0.5438, 0.5539], ["Dy", 0.6264, 0.8293, 0.5312], ["O", 0.5625, 0.8196, 0.7116], ["Dy", 0.6267, 0.2403, 0.0404], ["O", 0.1552, 0.7124, 0.1478]]}, "structure_after_r2scan": {"lattice_angstrom": [[11.51, -0.009, -0.108], [-0.009, 11.164, -0.075], [-0.108, -0.075, 11.097]], "sites_fractional": [["O", 0.3811, 0.6554, 0.154], ["O", 0.7312, 0.6565, 0.9073], ["Mg", 0.2303, 0.3091, 0.5093], ["O", 0.3645, 0.4563, 0.8712], ["Dy", 0.9993, 0.5102, 0.3886], ["Dy", 0.2533, 0.5448, 0.2475], ["O", 0.8607, 0.4298, 0.9044], ["Dy", 0.3452, 0.2584, 0.2552], ["O", 0.2337, 0.1754, 0.8499], ["O", 0.9569, 0.2005, 0.6913], ["Dy", 0.3456, 0.0257, 0.4738], ["O", 0.6389, 0.2409, 0.6867], ["Mg", 0.3319, 0.611, 0.8144], ["Mg", 0.9436, 0.3038, 0.5389], ["O", 0.5108, 0.874, 0.1579], ["Dy", 0.3579, 0.0924, 0.997], ["Dy", 0.2383, 0.3515, 0.964], ["Dy", 0.5792, 0.0314, 0.2759], ["O", 0.2076, 0.1392, 0.3432], ["Dy", 0.8255, 0.2156, 0.274], ["O", 0.8599, 0.3859, 0.366], ["Mg", 0.3397, 0.1756, 0.7102], ["Mg", 0.1094, 0.6419, 0.9962], ["Dy", 0.3213, 0.8047, 0.0491], ["O", 0.2134, 0.8919, 0.4256], ["O", 0.3938, 0.3186, 0.6173], ["O", 0.0855, 0.3976, 0.5155], ["O", 0.4745, 0.685, 0.9064], ["O", 0.2279, 0.7269, 0.8905], ["O", 0.7168, 0.094, 0.1478], ["Mg", 0.6094, 0.6665, 0.7755], ["O", 0.9528, 0.1852, 0.1141], ["O", 0.3246, 0.4061, 0.3893], ["Dy", 0.8342, 0.8839, 0.7392], ["O", 0.9302, 0.1513, 0.4316], ["O", 0.7811, 0.7046, 0.6519], ["O", 0.7141, 0.9289, 0.8876], ["O", 0.4884, 0.9032, 0.4147], ["O", 0.0127, 0.9388, 0.276], ["O", 0.2345, 0.9673, 0.0925], ["Mg", 0.8595, 0.7066, 0.019], ["Dy", 0.6132, 0.8105, 0.0056], ["Dy", 0.7217, 0.5106, 0.2869], ["Dy", 0.1907, 0.7377, 0.5464], ["O", 0.4264, 0.0304, 0.6615], ["O", 0.6082, 0.4306, 0.432], ["O", 0.8022, 0.8452, 0.1028], ["Dy", 0.5984, 0.0544, 0.7762], ["O", 0.1895, 0.8961, 0.6922], ["Dy", 0.4866, 0.7349, 0.2961], ["Dy", 0.3808, 0.8544, 0.7503], ["O", 0.8261, 0.6387, 0.4063], ["O", 0.837, 0.4367, 0.6351], ["O", 0.7424, 0.3604, 0.1464], ["O", 0.3484, 0.4164, 0.125], ["O", 0.085, 0.4505, 0.2312], ["O", 0.0985, 0.47, 0.973], ["O", 0.9331, 0.9137, 0.5538], ["Dy", 0.8635, 0.8069, 0.2849], ["Dy", 0.4752, 0.5329, 0.0383], ["O", 0.6931, 0.1502, 0.3998], ["O", 0.326, 0.6575, 0.3985], ["O", 0.5793, 0.6589, 0.4519], ["Dy", 0.8968, 0.5787, 0.77], ["O", 0.6023, 0.4144, 0.9485], ["O", 0.7342, 0.9061, 0.3743], ["Mg", 0.7368, 0.5035, 0.0095], ["O", 0.7186, 0.9947, 0.6325], ["Dy", 0.0682, 0.026, 0.4624], ["Mg", 0.9219, 0.7322, 0.5344], ["O", 0.4544, 0.1529, 0.3843], ["Mg", 0.8041, 0.038, 0.4879], ["O", 0.2317, 0.2118, 0.0978], ["O", 0.0328, 0.6865, 0.6639], ["Mg", 0.0884, 0.7998, 0.8035], ["Dy", 0.5134, 0.3706, 0.7755], ["O", 0.5742, 0.5267, 0.6742], ["O", 0.865, 0.5741, 0.1337], ["Dy", 0.0955, 0.0824, 0.7507], ["O", 0.4364, 0.9289, 0.9223], ["Dy", 0.1134, 0.0883, 0.1776], ["O", 0.9794, 0.7067, 0.9049], ["O", 0.6157, 0.6185, 0.1545], ["O", 0.7419, 0.1609, 0.904], ["O", 0.0492, 0.7076, 0.4016], ["O", 0.4783, 0.1597, 0.1399], ["Dy", 0.8395, 0.0288, 0.0129], ["Dy", 0.9591, 0.4026, 0.0875], ["Dy", 0.4352, 0.5352, 0.5153], ["Dy", 0.5733, 0.2582, 0.5007], ["O", 0.2032, 0.1367, 0.5878], ["Dy", 0.8119, 0.2887, 0.772], ["Mg", 0.1344, 0.8113, 0.2858], ["O", 0.9785, 0.9603, 0.8502], ["O", 0.4805, 0.1925, 0.8742], ["O", 0.3409, 0.6659, 0.6522], ["Mg", 0.708, 0.5435, 0.5542], ["Dy", 0.6287, 0.8331, 0.5312], ["O", 0.5618, 0.824, 0.7123], ["Dy", 0.6243, 0.2367, 0.0374], ["O", 0.1627, 0.7106, 0.1481]]}, "run_times": ["r²SCAN and HSE06 on the channel's crystal in our DFT code (4 atoms): 11 s on 16 vCPUs (Intel Xeon).", "melt, quench and vibrations of the glass with PET-MAD, 6 runs (101 atoms): 882 to 2,712 s each on 4 vCPUs (AMD EPYC, Intel Xeon).", "r²SCAN relaxation of the glass in our DFT code, 6 runs (101 atoms): 106 to 504 s each on 16 vCPUs (AMD EPYC, Intel Xeon).", "levels of the glass in our DFT code, once with HSE06 and twice with dielectric-dependent PBE0, 6 runs (101 atoms): 203 to 520 s each on 16 vCPUs (AMD EPYC, Intel Xeon).", "melt and quench of the insulator on the channel with PET-MAD, 10 runs (285 atoms): 888 to 1,859 s each on 16 vCPUs (AMD EPYC, Intel Xeon).", "r²SCAN relaxation of the stack in our DFT code, 10 runs (375 atoms): 327 to 2,000 s each on 16 vCPUs (AMD EPYC, Intel Xeon)."]}